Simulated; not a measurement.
{"formula": "ZrRu", "space_group": "Pm-3m", "property": "relaxed structure and ground state", "method": {"name": "r²SCANh", "program": "dft", "in_general": "The crystal is relaxed with density functional theory in a plane-wave PAW code, using r²SCANh, a hybrid of r²SCAN with a tenth of exact exchange, with spin. DFT starts from a learned potential's guess (PET-MAD or PET-OMat) where that lies near the starting structure, and from the starting structure too where the guess goes far. A few collinear magnetic orders are tried wherever a moment survives, and the relaxation keeps the starting symmetry unless such an order lowers it. All this is at 0 K, for perfectly ordered crystals, without zero-point energy, spin–orbit coupling, a Hubbard U or long-range dispersion forces. Here r²SCAN relaxes each crystal first and searches its magnetic orders. r²SCANh then relaxes it again on a coarser k-mesh, and its energy is corrected to the usual mesh by the change that r²SCAN shows between the two. That leaves an error of about 2 meV per atom in an insulator, and up to 20 in a metal. Where both functionals give a crystal no moments and a gap of over 0.15 eV, and r²SCAN shows that the coarser mesh displaces its structure, that is corrected in the same way."}, "notes": ["r²SCANh began from r²SCAN's result, and ran on a coarser k-mesh. Its energy is corrected to the usual mesh by the change that r²SCAN shows between the two, which in a metal leaves it uncertain by 5 to 20 meV per atom."], "structure": {"cell": {"a": 3.255}, "sites": [["Zr", "1a", 0, 0, 0], ["Ru", "1b", 0.5, 0.5, 0.5]], "relaxed_in": "r²SCANh", "starting_structure": "a measured one from the Crystallography Open Database", "before_relaxation": {"space_group": "Pm-3m", "cell": {"a": 3.25}, "sites": [["Zr", "1a", 0, 0, 0], ["Ru", "1b", 0.5, 0.5, 0.5]]}}, "values": {"volume_Å3_per_atom": 17.24, "density_g_per_cm3": 9.26, "formation_energy_eV_per_atom": -0.825, "band_gap_eV": 0.0, "magnetic_order": "none"}, "measured": ["Measured at an unlisted temperature: a = 3.250 Å (Zeitschrift für Metallkunde 54, 455, 1963; COD 1539013). The relaxed volume is 0.5% larger."], "notes_on_the_results": {"notes": ["Relaxed ZrRu: space group Pm-3m, 2 atoms in the primitive cell, 17.24 Å³ per atom, 9.26 g/cm³", "Neighbours: Zr has 8 Ru at 2.82 Å and 6 Zr at 3.25 Å. Ru has 8 Zr at 2.82 Å and 6 Ru at 3.25 Å.", "Formation energy: −0.825 eV per atom, from ω-Zr (space group P6/mmm; r²SCANh puts this form 13 meV per atom lower than hcp Zr) and hcp Ru (space group P6_3/mmc).", "Magnetism: no moments. No lower state with moments came from a search in r²SCAN, or from a start with high spins in r²SCANh.", "r²SCAN had relaxed the crystal to 17.31 Å³ per atom.", "Band gap (r²SCANh): none, so it is a metal."]}, "run_times": {"this_calculation": ["r²SCAN single point, 6 runs (2 atoms): from 1 s (1,458 k-points, light settings) to 5 s (1,458 k-points, spin-polarised, light settings) on 4 vCPUs (Intel Xeon), summing to 19 s.", "r²SCAN relaxation, 3 runs (2 atoms): from 16 s to 39 s (both of those: 2,916 k-points, spin-polarised, 5 steps) on 4 vCPUs, summing to 77 s.", "r²SCANh single point, 3 runs (2 atoms, 1,372 k-points): from 39 s to 74 s (spin-polarised) on 16 vCPUs, summing to 2.9 min.", "r²SCANh relaxation (2 atoms, 1,372 k-points, 4 steps): 2.9 min on 16 vCPUs (Intel Xeon).", "Together these used 99 vCPU-minutes."]}}